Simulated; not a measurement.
{"formula": "Hg3CdSe4", "space_group": "Pmn2_1", "property": "dielectric response", "method": {"name": "r²SCAN perturbation theory for the field, and r²SCAN+rVV10 finite displacements for the vibrations, at 0 K", "program": "dft", "known_error": "In our tests against measurements, in r²SCAN, electronic permittivities were typically 5% off (81 crystals)."}, "notes": ["HSE06, or a U, can also open a gap in a crystal that is really a metal, and an insulator's response then doesn't apply to it.", "The remaining notes are on the crystal's structure and ground state.", "The ground state's two gaps alone don't show whether spin–orbit coupling has inverted the bands."], "caution": "The crystal's structure or ground state is in some doubt; see the notes after the results.", "values": {"static_permittivity": null, "electronic_permittivity": null, "ionic_permittivity": null, "refractive_index": null, "principal_refractive_indices": null, "birefringence": null, "reflectance_below_the_gap": null, "electronic_polarisability_Å3_per_formula_unit": null, "static_permittivity_tensor": null, "electronic_permittivity_tensor": null, "born_charges_e": null, "infrared_active_frequencies_cm-1": null, "permittivity_that_each_adds": null, "other_optical_frequencies_cm-1": null, "highest_polar_longitudinal_frequency_cm-1": null}, "structure": {"cell": {"a": 8.668, "b": 7.508, "c": 7.099}, "sites": [["Hg", "2a", 0, 0.1659, 0], ["Hg", "4b", 0.2498, 0.333, 0.4986], ["Cd", "2a", 0, 0.8332, 0.5004], ["Se", "2a", 0, 0.1648, 0.6243], ["Se", "2a", 0, 0.8325, 0.1273], ["Se", "4b", 0.249, 0.6671, 0.6234]], "relaxed_in": "r²SCAN+rVV10", "starting_structure": "a calculated one from the Alexandria database"}, "ground_state": {"method": "r²SCAN+rVV10", "program": "dft", "energy_above_hull_meV_per_atom": 25, "magnetic_order": "none"}, "notes_on_the_results": {"notes": ["No permittivity is given. In r²SCAN+rVV10 the crystal has no gap, so it screens a steady field completely.", "The crystal has no gap in r²SCAN+rVV10, and a separate run found one of 0.29 eV in HSE06. Band gap in HSE06, with spin–orbit coupling: 0.17 eV, against 0.29 eV without it.", "The remaining notes are on the crystal's structure and ground state.", "The ground state's bands, in r²SCAN+rVV10, touch or overlap only slightly, and that functional can close a real gap."]}}